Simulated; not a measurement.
{"formula": "KNaTe", "space_group": "Pnma", "property": "electronic permittivity and Born charges", "method": {"name": "HSE06 perturbation theory, with the ions held, on the structure from r²SCAN+rVV10", "program": "dft", "known_error": "In our tests of HSE06 on 19 crystals without moments, the electronic permittivity was typically 2% from the measured one, and at worst 35% too low."}, "notes": ["The indices and the reflectance, at normal incidence, hold well below the gap and above the vibrations, and the polarisability is by Clausius and Mossotti's relation. A single permittivity is a mean over directions, and the single index and the reflectance follow from the mean electronic permittivity. The principal indices are listed lowest first, and the birefringence is their spread.", "Tensors have x along a and y in the plane of a and b, and a Born tensor is that of the atom at its site's listed position, with a row for each direction of the field.", "The structure's stability wasn't tested in HSE06.", "The values leave out spin–orbit coupling.", "The remaining notes are on the crystal's structure and ground state.", "The gap in r²SCAN+rVV10 is typically 20 to 30% too narrow, by our tests.", "With spin–orbit coupling a gap in r²SCAN+rVV10 is usually too narrow, so it needn't be nearer the real one than the gap without."], "caution": "Some of these results are doubtful; see the notes after them.", "structure": {"cell": {"a": 8.497, "b": 5.112, "c": 9.17}, "sites": [["K", "4c", 0.0104, 0.25, 0.1895], ["Na", "4c", 0.1479, 0.25, 0.5753], ["Te", "4c", 0.2773, 0.25, 0.8959]], "relaxed_in": "r²SCAN+rVV10", "starting_structure": "a measured one from the Crystallography Open Database"}, "values": {"electronic_permittivity": 4.01, "refractive_index": 2.0, "principal_refractive_indices": [2.0, 2.0, 2.007], "birefringence": 0.007, "reflectance_below_the_gap": 0.111, "electronic_polarisability_Å3_per_formula_unit": 11.9, "electronic_permittivity_tensor": [[4.0, 0, 0], [0, 4.0, 0], [0, 0, 4.03]], "born_charges_e": [{"site": "K", "mean": 1.11, "tensor": [[1.12, 0, -0.01], [0, 1.11, 0], [0.03, 0, 1.08]]}, {"site": "Na", "mean": 0.99, "tensor": [[0.95, 0, 0.08], [0, 1.0, 0], [0.03, 0, 1.03]]}, {"site": "Te", "mean": -2.1, "tensor": [[-2.07, 0, -0.09], [0, -2.12, 0], [-0.13, 0, -2.11]]}]}, "ground_state": {"method": "r²SCAN+rVV10", "program": "dft", "energy_above_hull_meV_per_atom": 0, "magnetic_order": "none"}, "notes_on_the_results": {"notes": ["Those differ slightly, which adds to the error of any difference between the runs, and can by itself fail a check.", "The field's k-mesh was a little too coarse. So HSE06's response is corrected by two thirds of the change that r²SCAN shows from that mesh to a converged one, since HSE06's electronic permittivity changed by about that share in our tests. Uncorrected, the mean electronic permittivity is 3.94.", "The remaining notes are on the crystal's structure and ground state.", "An estimate puts this formula's other structure higher. It rests on a stored DFT result in the DFT code's r²SCAN, shifted by a fit to the scale of the DFT code's r²SCAN+rVV10. Only the shift depends on a structure that a learned potential relaxed."]}, "run_times": {"this_property": ["HSE06 single point (12 atoms, 12 k-points): 12 s on 16 vCPUs (AMD EPYC).", "HSE06 DFPT permittivity and Born charges with their ground state (12 atoms, 12 k-points): 17 min on 16 vCPUs (AMD EPYC).", "r²SCAN DFPT permittivity and Born charges with their ground state (12 atoms, 12 k-points): 2.2 min on 4 vCPUs (AMD EPYC).", "r²SCAN DFPT permittivity and Born charges with their ground state (12 atoms, 54 k-points, further k-points of its own for the field's response): 31 s on 16 vCPUs (AMD EPYC).", "Together these used 4.9 vCPU-hours."]}}